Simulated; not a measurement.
{"formula": "Li4CoRuO6", "space_group": "C2", "property": "relaxed structure and formation energy", "method": {"name": "r²SCAN+U (U = 2.3 eV on Co)", "program": "dft", "known_error": "On oxides and halides with a U in our tests, it missed measured formation enthalpies by 0.03 eV per atom and volumes by 1% on average. Its competing phases and elements may have used any of our builds. Put on one zero, their energies agreed within 0.13 meV per atom in nine of ten, but about one magnetic run in fifty ended in another state."}, "notes": ["A learned potential took the relaxation's first steps, and DFT finished it. No distortion of lower symmetry was looked for, except any that an order of spins or orbitals brings, so the crystal may be unstable against one.", "The hull is built from a list of measured and predicted phases of these elements, in the same method. Most of those were relaxed by a learned potential and then loosely by DFT, which in a few left the potential's cell as it was.", "The energies of the metals with a U, and of O₂, F₂ and Cl₂, each have a shift that is fitted to measured formation enthalpies.", "A label such as Li1 counts that element's sites, in the structure's order.", "The formation energy is relative to bcc Li, Co's fitted energy, hcp Ru and O₂'s fitted energy.", "Our list of phases has no other structure of this formula, so none was compared.", "The relaxed crystal is itself among the listed phases, one from the Materials Project.", "Its gap is called direct or indirect in the zone of the magnetic cell, which is twice as large as the crystal's primitive cell and folds its bands.", "The calculation leaves out spin–orbit coupling, which is strong on Ru, and can change or remove the moments, and with them the order and any gap.", "r²SCAN+U can choose the wrong magnetic order, or give one to a crystal that really has none."], "caution": "Some of these results are doubtful; see the notes after them.", "values": {"formation_energy_eV_per_atom": -1.815, "energy_above_hull_meV_per_atom": 6, "band_gap_eV": 1.51, "gap_is_direct": false, "least_direct_gap_eV": 1.58, "density_g_per_cm3": 4.63, "volume_Å3_per_atom": 8.48, "magnetic_order": "antiferromagnetic", "kind_of_order_is_decided_in_this_method": true, "net_moment_μB_per_formula_unit": 0.0, "dimensions_of_bonding": 3, "is_polar": true, "nearest_neighbours_Å": {"Co–O": 1.92, "Ru–O": 1.95, "Li–O": 2.02}, "neighbours": {"Li1, Li2 and Li3": "6 O at 2.02 to 2.21 Å [LiO₆ octahedron, angles 83 to 99°]", "Li4": "6 O (4 at 2.06 and 2 at 2.07 Å) [LiO₆ octahedron, angles 84 to 95°]", "Co": "6 O (2 at 1.92, 2 at 1.93 and 2 at 1.94 Å) [CoO₆ octahedron, angles 85 to 92°]", "Ru": "6 O (4 at 1.95 and 2 at 1.96 Å) [RuO₆ octahedron, angles 84 to 92°]", "O1, O2 and O3": "1 Co at 1.92 to 1.94 Å, 1 Ru at 1.95 to 1.96 Å and 4 Li at 2.02 to 2.21 Å"}, "shortest_distances_of_other_pairs_Å": {"Li–Li": 2.77, "Li–Co": 2.86, "Co–Ru": 2.87, "Li–Ru": 2.87}, "lowest_mixture_of_other_formulas": [{"formula": "Li3RuO4", "space_group": "P2/c", "share_of_atoms": 0.667, "formation_energy_eV_per_atom": -1.882, "structure_is_from": "the Materials Project"}, {"formula": "LiCoO2", "space_group": "R-3m", "share_of_atoms": 0.333, "formation_energy_eV_per_atom": -1.699, "structure_is_from": "the Materials Project"}], "energy_above_that_mixture_meV_per_atom": 6}, "structure": {"cell": {"a": 4.978, "b": 8.622, "c": 5.024, "beta": 109.33}, "sites": [["Li", "2a", 0, 0, 0], ["Li", "2a", 0, 0.3217, 0], ["Li", "2a", 0, 0.6722, 0], ["Li", "2b", 0, 0.1627, 0.5], ["Co", "2b", 0, 0.8298, 0.5], ["Ru", "2b", 0, 0.4962, 0.5], ["O", "4c", 0.2237, 0.6651, 0.731], ["O", "4c", 0.2443, 0.8386, 0.2724], ["O", "4c", 0.2498, 0.9849, 0.7277]], "relaxed_in": "r²SCAN+U (U = 2.3 eV on Co)", "before_relaxation": {"source": "a calculated one from the Materials Project", "space_group": "C2", "cell": {"a": 5.048, "b": 8.739, "c": 5.093, "beta": 109.35}, "sites": [["Li", "2a", 0, 0, 0], ["Li", "2a", 0, 0.3229, 0], ["Li", "2a", 0, 0.6689, 0], ["Li", "2b", 0, 0.1635, 0.5], ["Co", "2b", 0, 0.8305, 0.5], ["Ru", "2b", 0, 0.4967, 0.5], ["O", "4c", 0.2235, 0.6661, 0.7306], ["O", "4c", 0.2438, 0.8392, 0.2736], ["O", "4c", 0.2494, 0.9854, 0.7277]]}}, "notes_on_the_results": {"notes": ["Through their 6 O, Li1 to Li3 each share edges with 8 Li, 2 Co and 2 Ru, and corners with 2 Li (Li–O–Li 172 to 173°), 2 Co and 2 Ru. Through its 6 O, Li4 shares edges with 6 Li, 3 Co and 3 Ru, and corners with 6 Li (Li–O–Li 172 to 173°). Through its 6 O, Co shares edges with 9 Li and 3 Ru, and corners with 6 Li. Through its 6 O, Ru shares edges with 9 Li and 3 Co, and corners with 6 Li.", "Occupations of the d shells' natural orbitals, out of 1 for each spin, with U = 2.3 eV on Co: Co, 1.00 × 2, 0.99, 0.34, 0.32 in both spins.", "The crystal has moments on Ru, which has no U, and in our tests on such compounds the gap in r²SCAN+U was typically a third of HSE06's."]}, "run_times": {"relaxation_and_ground_state": ["r²SCAN+U single point, 12 runs: from 8 s (12 atoms, 63 k-points, light settings) to 2.5 min (24 atoms, 32 k-points, spin-polarised, light settings) on 4 vCPUs (Intel Xeon), summing to 8.8 min.", "r²SCAN+U single point, 8 runs (spin-polarised): from 9 s (24 atoms, 96 k-points, light settings) to 59 s (24 atoms, 32 k-points, light settings) on 16 vCPUs, summing to 4.4 min.", "r²SCAN+U search for the lowest filling of the orbitals, 2 runs (12 atoms, 3×3×3 k-mesh, spin-polarised, light settings): 2.2 to 4.9 min each on 4 vCPUs (Intel Xeon).", "r²SCAN+U relaxation (12 atoms, 100 k-points, spin-polarised, 7 steps): 10 s on 16 vCPUs (AMD EPYC).", "r²SCAN+U single point with band energies, 3 runs (24 atoms, 256 k-points, spin-polarised): from 51 s (bands at 41 k-points) to 71 s (bands at 122 k-points) on 16 vCPUs (Intel Xeon), summing to 2.9 min.", "Together these used 3.1 vCPU-hours."]}}